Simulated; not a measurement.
{"formula": "MgZr2Rh", "space_group": "P4mm", "property": "electric field gradients and quadrupole couplings", "method": {"name": "r²SCAN", "program": "dft", "known_error": "In our tests on 74 crystals, 83 quadrupole couplings of various elements lay typically 10% from the measured ones, and within 25% four times in five, though small ones can be far off."}, "notes": ["The gradients are for atoms at rest. Vzz is the tensor's principal value of largest size. A coupling is the size of eQVzz/h, for the isotope's tabulated quadrupole moment Q (Stone, IAEA, INDC(NDS)-0833, 2021). A site's number counts its element's sites in the structure's order."], "caution": "Some of these results are doubtful; see the notes after them.", "values": {"sites": {"Mg": {"Vzz_1e21_V_per_m2": -0.21, "asymmetry": 0.0, "Vzz_axis": "along c (towards a neighbouring Zr)", "isotope": "25Mg", "quadrupole_coupling_size_MHz": 1.03, "highest_NQR_line_MHz": 0.31}, "Zr1": {"Vzz_1e21_V_per_m2": 1.28, "asymmetry": 0.0, "isotope": "91Zr", "quadrupole_coupling_size_MHz": 5.43, "highest_NQR_line_MHz": 1.63}, "Zr2": {"Vzz_1e21_V_per_m2": 3.92, "asymmetry": 0.0, "isotope": "91Zr", "quadrupole_coupling_size_MHz": 16.7, "highest_NQR_line_MHz": 5.01}, "Rh": {"Vzz_1e21_V_per_m2": -3.74, "asymmetry": 0.0}}}, "structure": {"cell": {"a": 3.251, "c": 7.445}, "sites": [["Mg", "1a", 0, 0, 0], ["Zr", "1a", 0, 0, 0.4146], ["Zr", "1b", 0.5, 0.5, 0.6974], ["Rh", "1b", 0.5, 0.5, 0.2122]], "relaxed_in": "r²SCAN", "starting_structure": "a calculated one from the Alexandria database"}, "ground_state": {"method": "r²SCAN", "program": "dft", "energy_above_hull_meV_per_atom": 26, "magnetic_order": "none"}, "notes_on_the_results": {"notes": ["At Zr1, Zr2 and Rh, a coarser mesh of k-points may change the gradient by up to a quarter, or by 0.04 × 10²¹ V/m² where it is small."]}, "run_times": {"this_property": ["r²SCAN single point with electric field gradients (4 atoms, 12,500 k-points): 22 s on 16 vCPUs (AMD EPYC).", "r²SCAN single point with electric field gradients (4 atoms, 5,054 k-points): 34 s on 4 vCPUs (AMD EPYC).", "Together these used 8.1 vCPU-minutes."]}}